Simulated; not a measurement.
{"formula": "Ag3PO4", "space_group": "P-43n", "property": "electronic permittivity and Born charges", "method": {"name": "HSE06 perturbation theory, with the ions held, on the structure from r²SCAN", "program": "dft", "known_error": "In our tests of HSE06 on 19 crystals without moments, the electronic permittivity was typically 2% from the measured one, and at worst 35% too low."}, "notes": ["The indices and the reflectance, at normal incidence, hold well below the gap and above the vibrations, and the polarisability is by Clausius and Mossotti's relation.", "Tensors have x along a and y in the plane of a and b, and a Born tensor is that of the atom at its site's listed position, with a row for each direction of the field.", "The remaining notes are on the crystal's structure and ground state.", "A real form can lie above another if it is made at high pressure or temperature. DFT can also misrank two forms, as r²SCAN puts rutile above anatase, and hcp Co above bcc.", "r²SCAN puts Cu's and Ag's filled d levels too high, so such a compound's gap is typically 0.8 to 1.5 eV too narrow, and can close."], "caution": "Some of these results are doubtful; see the notes after them.", "values": {"electronic_permittivity": 3.68, "refractive_index": 1.92, "principal_refractive_indices": [1.919, 1.919, 1.919], "birefringence": 0.0, "reflectance_below_the_gap": 0.099, "electronic_polarisability_Å3_per_formula_unit": 12.3, "electronic_permittivity_tensor": [[3.68, 0, 0], [0, 3.68, 0], [0, 0, 3.68]], "born_charges_e": [{"site": "Ag", "mean": 1.35, "tensor": [[0.87, 0, 0], [0, 1.59, -0.06], [0, 0.06, 1.59]]}, {"site": "P", "mean": 3.5}, {"site": "O", "mean": -1.89, "tensor": [[-1.89, -0.39, -0.36], [-0.36, -1.89, -0.39], [-0.39, -0.36, -1.89]]}]}, "measured": ["The measured refractive index is 1.975, on a powder (Swanson et al., NBS Circular 539, 1955).", "An index that is measured with visible or near-infrared light lies above its long-wavelength limit, and the more so the nearer the light is to the gap.", "Measured: refractive index 1.975 (cubic H2_1, at 589 nm)."], "structure": {"cell": {"a": 6.019}, "sites": [["Ag", "6c", 0.25, 0.5, 0], ["P", "2a", 0, 0, 0], ["O", "8e", 0.1488, 0.1488, 0.1488]], "relaxed_in": "r²SCAN", "starting_structure": "a measured one from the Crystallography Open Database"}, "ground_state": {"method": "r²SCAN", "program": "dft", "energy_above_hull_meV_per_atom": 12, "magnetic_order": "none"}, "notes_on_the_results": {"notes": ["Where the gap without exact exchange is narrow or closed, as it is here, HSE06's electronic permittivity can be far off.", "The structure's stability wasn't tested in HSE06. In r²SCAN a vibration at Γ is imaginary, at 30i cm⁻¹.", "The remaining notes are on the crystal's structure and ground state.", "The crystal lies 12 meV per atom above another structure of this formula, one built by analogy with a form of Ag₃VO₄, in space group C2/c."]}, "run_times": {"this_property": ["HSE06 single point (16 atoms, 54 k-points): 33 s on 16 vCPUs (AMD EPYC).", "HSE06 DFPT permittivity and Born charges with their ground state (16 atoms, 54 k-points): 4.8 min on 16 vCPUs (Intel Xeon).", "Together these used 86 vCPU-minutes."]}}